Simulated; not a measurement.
{"formula": "MgAu2In", "space_group": "Fm-3m", "property": "plasma frequency and Fermi velocity", "method": {"name": "r²SCAN", "program": "The DFT code and BoltzTraP2 26.3.1", "known_error": "In our tests on 28 metals, its plasma frequencies missed the measured ones by 13% in the median and were mostly too high, most of all in the magnets Fe and FeSn, at 1.7 and 2.6 times the measured."}, "notes": ["BoltzTraP2 interpolated the bands from 256 irreducible k-points. The sums over the Fermi surface are at 300 K, without spin–orbit coupling. The plasma frequency is Drude's, unscreened. All electrons are taken to have one mean free path λ, which isn't calculated. Correlations that make electrons heavier are left out."], "caution": "The crystal's structure or ground state is in some doubt; see the notes after the results.", "structure": {"cell": {"a": 6.683}, "sites": [["Mg", "4a", 0, 0, 0], ["Au", "8c", 0.25, 0.25, 0.25], ["In", "4b", 0.5, 0.5, 0.5]], "relaxed_in": "r²SCAN", "starting_structure": "a calculated one from the Alexandria database"}, "values": {"plasma_frequency_eV": 8.42, "rms_fermi_velocity_1e5_m_per_s": 14.1, "resistivity_times_mean_free_path_1e-16_ohm_m2": 9.87}, "ground_state": {"method": "r²SCAN", "program": "dft", "energy_above_hull_meV_per_atom": 40, "magnetic_order": "none"}, "notes_on_the_results": {"notes": ["On their own k-mesh, these sums have 0.25 states per eV and atom at the Fermi level.", "The remaining notes are on the crystal's structure and ground state.", "Another structure of this formula, one built by analogy with a form of MgAu₂Ga, in space group P6_3/mmc, lies 10 meV per atom below the crystal."]}, "run_times": {"this_property": ["r²SCAN single point with band energies, 5 runs (4 atoms, 9×9×9 k-mesh): from 7 s (bands at 45 k-points) to 19 s (bands at 320 k-points) on 4 vCPUs (Intel Xeon), summing to 59 s.", "BoltzTraP2, band interpolation and Boltzmann transport, 3 runs (4 atoms, 4 bands): from 10 s (45 irreducible k-points) to 10 s (256 irreducible k-points) on 4 vCPUs (AMD EPYC), summing to 30 s.", "Together these used 5.9 vCPU-minutes."]}}